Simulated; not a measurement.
{"material": "Ru(0001) on In₂O₃(0001) (corundum structure)", "family": "metal films on oxides and halides", "design": {"metal": "Ru(0001)", "substrate": "rh-In2O3(0001)"}, "interface": "Ru(0001) on In₂O₃(0001) (corundum structure)", "metal_structure": "hcp", "model": "A clean film on a clean face, at 0 K. It is strained to a common cell with at least six of its atoms to a layer, and never to a smaller one or a multiple of that, even where the two lattices match, so it usually meets the face at many different sites. The work of adhesion is the work to part them, or twice the metal's surface energy if that is less. The contact angle follows from it by the Young–Dupré equation.", "method": "r²SCAN+rVV10 with PAW at 450 eV, in the DFT code. The learned potential PET-MAD searched for the face's reconstruction and the film's placing, and DFT relaxed the lowest that it found, with the ceramic's lower half held and the film's outer layers rigid. There is no dipole correction. Each material's crystal and surface energy, and an insulator's band edges, were calculated once beforehand, and aren't among this design's timed runs.", "check_against_measurements": {"summary": "The work of adhesion was compared with published wetting, mostly read at second hand (Harding 1970, Ogino 1973, Li 1992, Gladkikh 2015, and others). Nearly all is of liquid drops, whose works were divided by 0.78, the median ratio of the liquids' measured tensions to the calculated surface energies. On 46 pairs, changes were 0.73 J/m² off, against 0.84 for predicting none, but changes of substrate alone were no better than predicting none, and Fe, Co and Ni on silica came out about 1 J/m² too low. So the least change is supported only for a change of metal. A single contact angle, fitted to all pairs, does better, at 0.60. Pairs that reacted in the laboratory were left out, though some are allowed here, such as Ti on MgO. The angle was not scored, and the height and the barrier are unchecked. Three pairs that were found later, on Y₂O₃ and BaTiO₃, were missed by 0.4 to 0.6 J/m², and leave those figures nearly as they are. Only 16 of the listed crystals were compared, so the rest are unchecked, as are films of Sb, Bi and compounds.", "properties": {"work of adhesion": {"bar": "missed, with an error in a change of 0.73 J/m² where at most 0.45 was allowed, and 73% of signs right where 80% were needed", "least_change_taken_as_resolved": "0.8 J/m²"}}, "failed": {"a work of adhesion's change between two substrates": "an error in a change of 0.68 J/m², against a bar of 0.45 and 0.60 for predicting no change"}}, "warnings": ["A barrier below about 1 eV may be no barrier at all, since r²SCAN's Fermi level stops near its own conduction edge, which lies up to 0.8 eV below HSE06's."], "caution": "Some of these results are doubtful; see the notes after them.", "work_of_adhesion_J_per_m2": 1.43, "work_to_part_J_per_m2": 1.43, "work_to_part_before_sides_relax_J_per_m2": 1.74, "work_to_part_by_PET_MAD_J_per_m2": 0.85, "contact_angle_degrees": 124, "metal_surface_energy_J_per_m2": 3.24, "ceramic_surface_energy_mean_of_both_faces_J_per_m2": 1.58, "first_layer_above_highest_ceramic_atom_angstrom": 2.31, "first_layer_to_nearest_ceramic_atom": {"Ru–In": {"least_angstrom": 2.6, "mean_angstrom": 3.06}, "Ru–O": {"least_angstrom": 2.35, "mean_angstrom": 2.91}}, "in_the_top_angstrom_of_a_cell_of_the_bare_face": "1 In and 3 O", "area_angstrom2": 78.5, "film_principal_strains": [-0.0203, -0.0203], "angle_as_laid_between_film_shortest_in_plane_bond_and_face_shortest_repeat_degrees": 16.1, "k_mesh": [3, 3, 1], "electron_barrier_with_HSE06_edges_eV": -0.09, "ceramic_HSE06_gap_on_its_mesh_eV": 2.8, "barrier_range_over_the_middle_atoms_eV": 0.43, "barrier_definition": "The bulk's HSE06 conduction edge, lined up on the electrostatic potential at the slab's middle atoms, less the slab's r²SCAN+rVV10 Fermi level. The range is the span of those atoms' line-ups. That span is between single sites of a thin, relaxed slab, and isn't the mean's error. In 173 test designs the innermost atoms alone moved the mean by at most about 0.25 eV.", "bulk_HSE06_and_r2SCAN_edges_seconds_on_16_CPUs": 55, "structure_relaxed_by_PET_MAD": {"cell_angstrom": [[8.246, 4.761, 0.0], [-0.0, 9.522, 0.0], [0.0, 0.0, 27.616]], "elements": ["In", "In", "In", "O", "O", "O", "O", "O", "O", "O", "O", "O", "In", "In", "In", "In", "In", "In", "O", "O", "O", "O", "O", "O", "O", "O", "O", "In", "In", "In", "In", "In", "In", "O", "O", "O", "O", "O", "O", "O", "O", "O", "In", "In", "In", "In", "In", "In", "O", "O", "O", "O", "O", "O", "O", "O", "O", "In", "In", "In", "Ru", "Ru", "Ru", "Ru", "Ru", "Ru", "Ru", "Ru", "Ru", "Ru", "Ru", "Ru", "Ru", "Ru", "Ru", "Ru", "Ru", "Ru", "Ru", "Ru", "Ru", "Ru", "Ru", "Ru", "Ru", "Ru", "Ru", "Ru", "Ru", "Ru", "Ru", "Ru", "Ru", "Ru", "Ru", "Ru", "Ru", "Ru", "Ru", "Ru", "Ru", "Ru", "Ru", "Ru", "Ru", "Ru", "Ru", "Ru", "Ru", "Ru", "Ru", "Ru"], "positions_angstrom": [[2.747, 1.589, 5.5], [5.496, 6.35, 5.5], [8.244, 11.11, 5.5], [6.266, 11.215, 5.641], [0.769, 1.693, 5.641], [3.518, 6.454, 5.641], [6.395, 4.583, 5.643], [0.897, 4.583, 5.643], [3.646, 9.344, 5.643], [3.828, 3.248, 5.644], [6.577, 8.009, 5.644], [1.08, 8.009, 5.644], [8.245, 4.762, 6.588], [2.748, 4.762, 6.588], [5.497, 9.523, 6.588], [5.497, 3.174, 7.047], [-0.0, 3.174, 7.047], [2.749, 7.935, 7.047], [4.664, 10.962, 8.082], [7.412, 6.201, 8.082], [1.915, 6.201, 8.082], [1.918, 3.316, 8.079], [4.667, 8.077, 8.079], [7.415, 12.838, 8.079], [4.413, 4.764, 8.082], [7.161, 9.524, 8.082], [1.664, 9.524, 8.082], [2.749, 1.587, 8.978], [5.497, 6.348, 8.978], [-0.0, 6.348, 8.978], [-0.011, 0.003, 9.609], [2.763, 4.765, 9.614], [5.491, 9.508, 9.608], [3.604, 9.696, 10.631], [6.318, 4.902, 10.513], [0.858, 4.874, 10.548], [3.524, 3.009, 10.616], [6.325, 7.786, 10.527], [0.846, 7.822, 10.562], [1.113, 1.54, 10.609], [3.834, 6.369, 10.522], [6.54, 11.097, 10.557], [5.463, 12.712, 11.521], [-0.003, 3.131, 11.528], [2.785, 7.943, 11.568], [2.735, 11.077, 12.116], [5.482, 6.351, 12.012], [0.014, 6.35, 11.974], [4.662, 4.646, 12.886], [7.552, 9.39, 12.898], [2.052, 9.387, 13.227], [4.485, 11.328, 13.275], [7.355, 6.483, 12.901], [1.867, 6.558, 12.917], [7.094, 12.567, 12.914], [1.618, 2.949, 13.247], [4.456, 7.903, 12.994], [-0.025, 9.446, 13.335], [2.677, 4.75, 13.367], [5.587, 9.574, 13.337], [2.84, 6.829, 15.712], [4.747, 8.605, 15.721], [4.182, 11.275, 15.546], [3.548, 13.813, 15.814], [6.712, 10.524, 15.759], [6.071, 13.084, 15.733], [5.403, 15.626, 15.762], [8.569, 12.33, 15.742], [7.908, 14.951, 15.827], [7.298, 17.486, 15.722], [10.453, 14.158, 15.538], [9.819, 16.797, 15.549], [9.188, 9.794, 15.752], [3.92, 15.298, 17.836], [5.834, 7.583, 17.818], [5.166, 10.145, 17.748], [4.574, 12.668, 17.819], [7.723, 9.411, 17.832], [7.099, 11.99, 17.834], [6.44, 14.534, 17.851], [9.634, 11.246, 17.818], [9.024, 13.822, 17.788], [8.392, 16.404, 17.824], [3.262, 8.336, 17.788], [2.656, 10.884, 17.658], [10.268, 18.182, 17.789], [2.866, 6.852, 19.988], [4.769, 8.684, 19.988], [4.134, 11.247, 19.988], [3.5, 13.81, 19.988], [6.672, 10.515, 19.988], [6.037, 13.078, 19.988], [5.403, 15.642, 19.988], [8.575, 12.346, 19.988], [7.94, 14.909, 19.988], [7.306, 17.473, 19.988], [10.478, 14.177, 19.988], [9.843, 16.74, 19.988], [9.209, 9.782, 19.988], [3.923, 15.276, 22.116], [5.826, 7.585, 22.116], [5.192, 10.148, 22.116], [4.557, 12.712, 22.116], [7.729, 9.416, 22.116], [7.094, 11.98, 22.116], [6.46, 14.543, 22.116], [9.632, 11.247, 22.116], [8.997, 13.811, 22.116], [8.363, 16.374, 22.116], [3.289, 8.317, 22.116], [2.654, 10.881, 22.116], [10.266, 18.205, 22.116]]}, "structure_relaxed_by_DFT": {"cell_angstrom": [[8.246, 4.761, 0.0], [-0.0, 9.522, 0.0], [0.0, 0.0, 27.616]], "elements": ["In", "In", "In", "O", "O", "O", "O", "O", "O", "O", "O", "O", "In", "In", "In", "In", "In", "In", "O", "O", "O", "O", "O", "O", "O", "O", "O", "In", "In", "In", "In", "In", "In", "O", "O", "O", "O", "O", "O", "O", "O", "O", "In", "In", "In", "In", "In", "In", "O", "O", "O", "O", "O", "O", "O", "O", "O", "In", "In", "In", "Ru", "Ru", "Ru", "Ru", "Ru", "Ru", "Ru", "Ru", "Ru", "Ru", "Ru", "Ru", "Ru", "Ru", "Ru", "Ru", "Ru", "Ru", "Ru", "Ru", "Ru", "Ru", "Ru", "Ru", "Ru", "Ru", "Ru", "Ru", "Ru", "Ru", "Ru", "Ru", "Ru", "Ru", "Ru", "Ru", "Ru", "Ru", "Ru", "Ru", "Ru", "Ru", "Ru", "Ru", "Ru", "Ru", "Ru", "Ru", "Ru", "Ru", "Ru", "Ru"], "positions_angstrom": [[2.747, 1.589, 5.5], [5.496, 6.35, 5.5], [8.244, 11.11, 5.5], [6.266, 11.215, 5.641], [0.769, 1.693, 5.641], [3.518, 6.454, 5.641], [6.395, 4.583, 5.643], [0.897, 4.583, 5.643], [3.646, 9.344, 5.643], [3.828, 3.248, 5.644], [6.577, 8.009, 5.644], [1.08, 8.009, 5.644], [8.245, 4.762, 6.588], [2.748, 4.762, 6.588], [5.497, 9.523, 6.588], [5.497, 3.174, 7.047], [-0.0, 3.174, 7.047], [2.749, 7.935, 7.047], [4.664, 10.962, 8.082], [7.412, 6.201, 8.082], [1.915, 6.201, 8.082], [1.918, 3.316, 8.079], [4.667, 8.077, 8.079], [7.415, 12.838, 8.079], [4.413, 4.764, 8.082], [7.161, 9.524, 8.082], [1.664, 9.524, 8.082], [2.749, 1.587, 8.978], [5.497, 6.348, 8.978], [0.0, 6.348, 8.978], [-0.015, 0.004, 9.616], [2.765, 4.768, 9.62], [5.495, 9.511, 9.618], [3.594, 9.692, 10.58], [6.316, 4.894, 10.51], [0.862, 4.891, 10.541], [3.538, 3.016, 10.582], [6.337, 7.787, 10.503], [0.839, 7.822, 10.552], [1.104, 1.55, 10.574], [3.827, 6.377, 10.507], [6.549, 11.101, 10.551], [5.459, 12.704, 11.547], [0.006, 3.142, 11.528], [2.776, 7.956, 11.564], [2.741, 11.084, 12.07], [5.477, 6.356, 11.991], [0.012, 6.365, 11.984], [4.666, 4.661, 12.887], [7.582, 9.397, 12.907], [2.05, 9.404, 13.155], [4.503, 11.329, 13.185], [7.336, 6.518, 12.893], [1.861, 6.595, 12.942], [7.088, 12.568, 12.946], [1.62, 2.954, 13.17], [4.454, 7.912, 12.951], [-0.026, 9.476, 13.298], [2.664, 4.756, 13.335], [5.597, 9.569, 13.323], [2.845, 6.85, 15.634], [4.742, 8.632, 15.683], [4.17, 11.271, 15.523], [3.541, 13.808, 15.76], [6.708, 10.53, 15.706], [6.063, 13.083, 15.644], [5.41, 15.635, 15.679], [8.575, 12.336, 15.68], [7.934, 14.946, 15.781], [7.311, 17.478, 15.642], [10.466, 14.175, 15.5], [9.838, 16.786, 15.522], [9.186, 9.79, 15.69], [3.922, 15.294, 17.739], [5.834, 7.59, 17.723], [5.178, 10.149, 17.698], [4.573, 12.69, 17.758], [7.724, 9.418, 17.749], [7.102, 11.992, 17.747], [6.452, 14.543, 17.756], [9.639, 11.247, 17.73], [9.018, 13.823, 17.73], [8.382, 16.4, 17.768], [3.274, 8.33, 17.737], [2.659, 10.886, 17.637], [10.275, 18.198, 17.726], [2.87, 6.858, 19.889], [4.773, 8.69, 19.889], [4.139, 11.253, 19.889], [3.504, 13.816, 19.889], [6.676, 10.521, 19.889], [6.042, 13.084, 19.889], [5.407, 15.648, 19.889], [8.579, 12.352, 19.889], [7.944, 14.915, 19.889], [7.31, 17.479, 19.889], [10.482, 14.183, 19.889], [9.847, 16.746, 19.889], [9.213, 9.788, 19.889], [3.927, 15.282, 22.017], [5.83, 7.591, 22.017], [5.196, 10.154, 22.017], [4.562, 12.718, 22.017], [7.733, 9.422, 22.017], [7.099, 11.986, 22.017], [6.464, 14.549, 22.017], [9.636, 11.253, 22.017], [9.002, 13.817, 22.017], [8.367, 16.38, 22.017], [3.293, 8.323, 22.017], [2.659, 10.887, 22.017], [10.27, 18.211, 22.017]]}, "notes_on_the_results": {"known_limit": "The size of a negative barrier is unsure. Such a value says only that this method finds no barrier, with r²SCAN+rVV10's Fermi level above even HSE06's bulk conduction edge. Electrons can then enter the ceramic and bend its bands over 1 to 3 nm, so the value depends on the depth at which it's read, which here is the middle of a thin slab. On TiO₂ and titanates, and less so on NaTaO₃ and WO₃, a negative value may come more from the line-up than from bending, as it depends on which atoms place the edge. Which atoms place the edge correctly wasn't established.", "warnings": ["The ceramic's highest atom, from which the height is taken, is one In that stands 0.26 Å higher than the top of the bare face. It needn't have risen alone."]}, "run_times": ["search of a film's placings with PET-MAD (112 atoms): 80 s on 16 vCPUs (AMD EPYC).", "r²SCAN+rVV10 relaxation of a slab, 5 runs (52 to 112 atoms): 39 to 397 s each on 16 vCPUs (AMD EPYC, Intel Xeon).", "r²SCAN+rVV10 levels of a slab (112 atoms): 72 s on 16 vCPUs (AMD EPYC)."]}